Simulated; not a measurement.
{"formula": "SrMgAg2Al", "space_group": "I-4m2", "property": "plasma frequency and Fermi velocity", "method": {"name": "r²SCAN", "program": "The DFT code and BoltzTraP2 26.3.1", "known_error": "In our tests on 28 metals, its plasma frequencies missed the measured ones by 13% in the median and were mostly too high, most of all in the magnets Fe and FeSn, at 1.7 and 2.6 times the measured."}, "notes": ["BoltzTraP2 interpolated the bands from 444 irreducible k-points. The sums over the Fermi surface are at 300 K, without spin–orbit coupling. The plasma frequency is Drude's, unscreened. All electrons are taken to have one mean free path λ, which isn't calculated. Correlations that make electrons heavier are left out."], "values": {"plasma_frequency_eV": 5.6, "rms_fermi_velocity_1e5_m_per_s": 7.15, "resistivity_times_mean_free_path_1e-16_ohm_m2": 12.5, "lowest_plasma_frequency_eV": 4.42, "highest_plasma_frequency_eV": 6.11, "resistivity_times_mean_free_path_along_best_axis_1e-16_ohm_m2": 10.4, "resistivity_times_mean_free_path_along_worst_axis_1e-16_ohm_m2": 21.0}, "structure": {"cell": {"a": 4.433, "c": 11.892}, "sites": [["Sr", "2a", 0, 0, 0], ["Mg", "2c", 0, 0.5, 0.25], ["Ag", "4e", 0, 0, 0.3822], ["Al", "2d", 0, 0.5, 0.75]], "relaxed_in": "r²SCAN", "starting_structure": "a calculated one from the Alexandria database"}, "ground_state": {"method": "r²SCAN", "program": "dft", "energy_above_hull_meV_per_atom": 36, "magnetic_order": "none"}, "notes_on_the_results": {"notes": ["The plasma frequency is 6.11 eV in the ab plane and 4.42 along c, with a root mean square of 5.60. On their own k-mesh, these sums have 0.55 states per eV and atom at the Fermi level.", "The resistivity times λ is 10.4 × 10⁻¹⁶ Ω m² in the ab plane and 21.0 along c, with a harmonic mean of 12.5."]}, "run_times": {"this_property": ["r²SCAN single point with band energies, 4 runs (5 atoms, 400 k-points): from 17 s (bands at 87 k-points) to 41 s (bands at 320 k-points) on 4 vCPUs (AMD EPYC), summing to 2.0 min.", "r²SCAN single point with band energies (5 atoms, 400 k-points, bands at 444 k-points): 11 s on 16 vCPUs (AMD EPYC).", "BoltzTraP2, band interpolation and Boltzmann transport, 3 runs (5 atoms, 5 bands): from 10 s (161 irreducible k-points) to 16 s (444 irreducible k-points) on 4 vCPUs (AMD EPYC), summing to 40 s.", "Together these used 14 vCPU-minutes."]}}